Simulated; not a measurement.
{"formula": "Ag2ZnIn2S5", "space_group": "Cm", "property": "doping limits", "method": {"name": "r²SCAN supercells of the charged native defects, at one k-point, corrected for their size, and set against HSE06's band edges", "program": "VASP 6.6.1, with our DFT code for the band edges and the permittivity, and pydefect 0.10.1 for the correction", "known_error": "Where two crystals' limits differed by 0.75 eV or more, the one with the lower value had reached the higher measured carrier density in 26 of 26 p-type pairs, mostly against three oxides, and 36 of 47 n-type ones, and in wide gaps the limits can be too hopeful by 0.7 eV or more."}, "notes": ["A limit is the Fermi level at which the first of these native defects costs nothing, and says nothing of whether a dopant dissolves or is shallow.", "The remaining notes are on the crystal's structure and ground state.", "r²SCAN puts Cu's and Ag's filled d levels too high, so such a compound's gap is typically 0.6 to 1.1 eV too narrow, and can close."], "structure": {"cell": {"a": 20.972, "b": 3.984, "c": 5.849, "beta": 106.12}, "sites": [["Ag", "2a", 0, 0, 0], ["Ag", "2a", 0.2118, 0, 0.206], ["Zn", "2a", 0.4117, 0, 0.4127], ["In", "2a", 0.6032, 0, 0.6118], ["In", "2a", 0.8092, 0, 0.8003], ["S", "2a", 0.1066, 0, 0.8678], ["S", "2a", 0.3167, 0, 0.067], ["S", "2a", 0.5033, 0, 0.2746], ["S", "2a", 0.7061, 0, 0.4747], ["S", "2a", 0.903, 0, 0.6209]], "relaxed_in": "r²SCAN", "starting_structure": "a calculated one, made by putting other elements into a structure from the Materials Project or the Crystallography Open Database and relaxing it with the learned potential PET-OMat"}, "values": {"host_band_gap_eV": 1.24, "p_type_limit_above_valence_band_eV": 0.13, "n_type_limit_below_conduction_band_eV": 0.13, "growth_for_these_limits": "the best for each doping"}, "ground_state": {"method": "r²SCAN", "program": "our DFT code", "energy_above_hull_meV_per_atom": 21, "magnetic_order": "none"}, "notes_on_the_results": {"notes": ["The limits are from vacancies of Ag, Zn, In and S; interstitial Ag, Zn, In and S; the antisites S on Ag, S on Zn, S on In, Ag on S, Zn on S, Zn on Ag, In on S, In on Ag, In on Zn, Ag on Zn, Ag on In and Zn on In. Of the sites of S, only three were calculated. Net charges are in brackets, with any spin. With its electrons paired, each is taken at its usual charges, or, if it has none, at growing charges of both signs, up to one that is too great for it, and beyond 4 only as far as its ions' full charges lead. Unpaired electrons are tried where one of those states has a level for them. A listed state needn't be the defect's stable one anywhere in the gap, and at a high charge may include carriers that the host traps beside it. The supercell has 50 atoms, and its images lie 9.9 Å apart. There, at one mean-value k-point, away from Γ, VASP relaxed 138 defect structures with PBEsol, and then, with r²SCAN, each defect's best at each charge that it held. A relaxation stops, often at its first step in the second functional, once it is predicted to gain under 4 meV more in the first or 8 meV in the second, and that gain is counted. One that runs out of steps may have up to 50 meV left. The size correction (after Kumagai and Oba) uses a static permittivity of 9.2 to 10.2 by axis.", "Aligned by the mean electrostatic potential, HSE06's valence-band top lies 0.47 eV below r²SCAN's, and its conduction-band bottom 0.18 eV above r²SCAN's, whose gap is 0.60 eV with the supercell's settings. The chemical potentials are bounded by the crystal's competing phases, calculated in our DFT code with r²SCAN at 0 K. Any lower form of its own formula is ignored. These energies put the crystal 21 meV per atom above its competing phases of other formulas, which is within the functional's error, so it is taken as level with them, which narrows the chemical potentials' range or fixes them.", "p-type limit: 0.13 eV, counted from the valence-band top into the gap. With the Fermi level there, In on Zn (+) costs nothing. By HSE06's edges that is too near the edge to tell whether p-type doping is hindered. This is with chemical potentials, counted from the elements at 0 K, of −0.17 eV for Ag, −1.93 eV for Zn, −2.06 eV for In and −0.04 eV for S, in equilibrium with solid ZnS from the Materials Project, solid AgInS₂ from the Materials Project, solid AgS₂ (structure by analogy) and solid Ag₂S from the Materials Project. The limit depends on how stable solid AgS₂ really is, for which only a predicted structure was used.", "In that growth, with the Fermi level at the valence-band top, the formation energies, in the order in which the donors would pin it, are −0.13 eV for In on Zn (+), −0.12 eV for Zn on Ag (+), 0.12 eV for In on Ag (2+), 1.00 eV for interstitial Zn (2+), 0.52 eV for interstitial Ag (+), 1.63 eV for the S vacancy (2+), 2.68 eV for interstitial In (3+), 0.99 eV for S on Ag (+), 3.66 eV for In on S (3+), 2.51 eV for interstitial In (2+, spin 1/2), 3.30 eV for Zn on S (2+), 1.69 eV for S on In (+), 1.85 eV for Ag on S (+), 3.83 eV for In on S (2+, spin 1/2), 2.90 eV for the S vacancy (+, spin 1/2), 3.02 eV for interstitial In (+) and 3.86 eV for In on S (+). Where a defect costs more at a greater charge, by these energies it never takes that charge with the Fermi level in the gap. In on Zn (+) has 4 S at 2.41 to 2.52 Å, where Zn had 4 S at 2.28 to 2.41 Å.", "n-type limit: 0.13 eV, counted from the conduction-band bottom into the gap. With the Fermi level there, Zn on In (−) costs nothing. By HSE06's edges that is too near the edge to tell whether n-type doping is hindered. This is with chemical potentials, counted from the elements at 0 K, of 0.00 eV for Ag, −1.28 eV for Zn, −0.93 eV for In and −0.69 eV for S, in equilibrium with elemental Ag, solid ZnS from the Materials Project, solid AgInS₂ from the Materials Project and solid AgIn₅S₈ from the Materials Project.", "In that growth, with the Fermi level at the conduction-band bottom, the formation energies, in the order in which the acceptors would pin it, are −0.13 eV for Zn on In (−), −0.02 eV for the Ag vacancy (−), −0.01 eV for Ag on Zn (−), 0.40 eV for Ag on In (2−), 0.67 eV for the Zn vacancy (2−), 1.56 eV for the In vacancy (3−), 1.33 eV for the S vacancy (2−), 0.93 eV for the Zn vacancy (−, spin 1/2), 1.00 eV for the S vacancy (−, spin 1/2), 3.36 eV for Ag on S (3−), 2.67 eV for interstitial S (2−), 4.62 eV for In on S (3−), 6.85 eV for Zn on S (4−), 1.97 eV for In on Zn (−), 2.00 eV for Ag on S (−), 6.04 eV for Zn on S (3−, spin 1/2), 4.13 eV for In on S (2−, spin 1/2), 4.41 eV for Zn on S (2−), 2.82 eV for interstitial S (−, spin 1/2), 2.95 eV for In on S (−) and 3.63 eV for Zn on S (−, spin 1/2). Where a defect costs more at a greater charge, by these energies it never takes that charge with the Fermi level in the gap. Zn on In (−) has 4 S at 2.32 to 2.38 Å, where In had 4 S at 2.45 to 2.51 Å.", "S on Ag (3+), S on Ag (2+), S on Zn (4+), S on Zn (2+), S on Zn (3+), S on Zn (+), S on In (3+), S on In (2+), Ag on S (3+), Ag on S (2+), Zn on S (4+), Zn on S (3+), In on S (5+) and In on S (4+) are left out, since each doesn't hold that charge here, and takes electrons from the valence band or from distant atoms. Ag on S (2−) is left out, since it doesn't hold that charge here, and gives electrons to the conduction band or to distant atoms. Whether a defect holds a charge was tested only in PBEsol or r²SCAN, so a state that is left out might be held with the Fermi level between r²SCAN's band edge and HSE06's. Both limits lie beyond r²SCAN's own band edges, so such a state could pin the Fermi level sooner. A hole or an electron in a wide orbital that is made of a band's own states is taken to move with that band's edge from r²SCAN to HSE06. The formation energies above include that change, which is 0.18 eV for the S vacancy (+, spin 1/2), 0.18 eV for Zn on S (3−, spin 1/2) and 0.36 eV for In on Zn (−)."]}, "run_times": {"this_property": ["Our DFT code, r²SCAN single point (10 atoms, 40 k-points): 11 s on 4 vCPUs (Intel Xeon Platinum 8259CL).", "Our DFT code, HSE06 single point (10 atoms, 100 k-points): 4.2 min on 16 vCPUs (AMD EPYC).", "Our DFT code, r²SCAN single point with band energies (10 atoms, 100 k-points, bands at 4 k-points): 17 s on 4 vCPUs (AMD EPYC).", "Our DFT code, r²SCAN DFPT Γ-point phonons, permittivity and Born charges with their ground state (10 atoms, 160 k-points, further k-points of its own for the field's response): 12 min on 4 vCPUs (Intel Xeon Platinum 8124M).", "pydefect, finite-size charge corrections, 176 runs: 2 to 4 s each on 4 vCPUs, summing to 7.7 min.", "Its runs, timed or not, include those on the perfect crystal, and any on an element, but not those behind its hull of competing phases."]}}